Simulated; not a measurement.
{"formula": "ScZrNiZn", "space_group": "F-43m", "property": "relaxed structure and formation energy", "method": {"name": "r²SCAN", "program": "dft", "known_error": "On magnetic metals in our tests, it missed measured formation enthalpies by 0.08 eV per atom and volumes by 2% on average. Its competing phases and elements may have used any of our builds. Put on one zero, their energies agreed within 0.13 meV per atom in nine of ten, but about one magnetic run in fifty ended in another state."}, "notes": ["A learned potential took the relaxation's first steps, and DFT finished it. No distortion of lower symmetry was looked for, except any that an order of spins or orbitals brings, so the crystal may be unstable against one.", "The hull is built from a list of measured and predicted phases of these elements, in the same method. Most of those were relaxed by a learned potential and then loosely by DFT, which in a few left the potential's cell as it was.", "In our tests the cohesive energies of 22 transition metals missed by 0.4 eV per atom on average, and a compound carries its elements' errors in proportion.", "The states at the Fermi level are averaged over about 0.1 eV.", "Our list of phases has no other structure of this formula, so none was compared."], "caution": "Some of these results are doubtful; see the notes after them.", "structure": {"cell": {"a": 6.505}, "sites": [["Sc", "4a", 0, 0, 0], ["Zr", "4b", 0.5, 0.5, 0.5], ["Ni", "4c", 0.25, 0.25, 0.25], ["Zn", "4d", 0.75, 0.75, 0.75]], "relaxed_in": "r²SCAN", "before_relaxation": {"source": "a calculated one from the Alexandria database", "space_group": "F-43m", "cell": {"a": 6.547}, "sites": [["Sc", "4a", 0, 0, 0], ["Zr", "4b", 0.5, 0.5, 0.5], ["Ni", "4c", 0.25, 0.25, 0.25], ["Zn", "4d", 0.75, 0.75, 0.75]]}}, "values": {"formation_energy_eV_per_atom": -0.323, "energy_above_hull_meV_per_atom": 108, "cohesive_energy_eV_per_atom": 4.28, "band_gap_eV": 0.0, "states_at_fermi_level_per_eV_per_atom": 0.84, "unenhanced_sommerfeld_coefficient_mJ_per_K2_per_mol_of_atoms": 1.98, "density_g_per_cm3": 6.28, "volume_Å3_per_atom": 17.2, "magnetic_order": "antiferromagnetic", "kind_of_order_is_decided_in_this_method": true, "net_moment_μB_per_formula_unit": 0.0, "dimensions_of_bonding": 3, "is_polar": false, "nearest_neighbours_Å": {"Sc–Zn": 2.82, "Zr–Ni": 2.82}, "neighbours": {"Sc": "4 Zn at 2.82 Å, 4 Ni at 2.82 Å and 6 Zr at 3.25 Å", "Zr": "4 Ni at 2.82 Å, 4 Zn at 2.82 Å and 6 Sc at 3.25 Å", "Ni": "4 Zr at 2.82 Å, 4 Sc at 2.82 Å and 6 Zn at 3.25 Å", "Zn": "4 Sc at 2.82 Å, 4 Zr at 2.82 Å and 6 Ni at 3.25 Å"}, "lowest_mixture_of_other_formulas": [{"formula": "ZrNi", "space_group": "Cmcm", "share_of_atoms": 0.5, "formation_energy_eV_per_atom": -0.456, "structure_is_from": "the Materials Project"}, {"formula": "ScZn", "space_group": "Pm-3m", "share_of_atoms": 0.5, "formation_energy_eV_per_atom": -0.407, "structure_is_from": "the Materials Project"}], "energy_above_that_mixture_meV_per_atom": 108}, "notes_on_the_results": {"notes": ["The formation energy is relative to hcp Sc (ferromagnetic in r²SCAN, unlike the real metal; the moments lower that metal by about 40 meV per Sc atom), ω-Zr (lower in r²SCAN than its usual form), ferromagnetic fcc Ni and hcp Zn.", "Only some starts reach its moments, and DFT often gives such a metal moments that the real one lacks, so this one's may not be real."]}, "run_times": {"relaxation_and_ground_state": ["The learned potential PET-OMat, first guess at the structure, which DFT may not use (4 atoms): 9 s on 4 vCPUs (Intel Xeon).", "r²SCAN single point, 8 runs: from 5 s (4 atoms, 8×8×8 k-mesh, light settings) to 24 s (8 atoms, 256 k-points, spin-polarised, light settings) on 4 vCPUs (AMD EPYC), summing to 81 s.", "r²SCAN single point (8 atoms, 1,728 k-points, spin-polarised): 33 s on 16 vCPUs (AMD EPYC).", "r²SCAN relaxation, 4 runs (4 atoms): from 7 s (8×8×8 k-mesh, 2 steps) to 21 s (15×15×15 k-mesh, 4 steps) on 4 vCPUs (AMD EPYC), summing to 55 s.", "r²SCAN single point with band energies (8 atoms, 1,728 k-points, bands at 157 k-points, spin-polarised): 40 s on 16 vCPUs (AMD EPYC).", "Together these used 29 vCPU-minutes."]}}